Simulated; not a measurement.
{"material": "amorphous Ge₃₀Ga₂₅Sn₂₅W₂₀ oxide", "nominal_atomic_percent": {"Ga": 8.13, "Ge": 9.76, "O": 67.48, "Sn": 8.13, "W": 6.5}, "how_its_cells_were_made": "The learned potential PET-MAD-S 1.6 cooled 6 melts of about 99 atoms (starting temperature 3400 to 3900 K) at 75 to 85 K/ps, with its pressure corrected to DFT's, to 45% of their starting temperature, and then to 300 K in a few ps. VASP, in r²SCAN+rVV10 without spin, then relaxed each glass's atoms and volume at 0 K. Springs kept the hot anions from pairing. So fast a quench leaves more disorder than a real glass has, and the composition may really crystallise or unmix.", "cell": "Number 3 of 6. One cell's values scatter about the glass's.", "atoms_in_the_cell": {"Ga": 8, "Ge": 9, "O": 67, "Sn": 8, "W": 7}, "structure": {"method": "A learned potential's quench, last relaxed in r²SCAN+rVV10 by our DFT code.", "cubic_cell_side_angstrom": 11.629, "positions_angstrom": {"Ga": [[4.1, 2.67, 1.61], [8.55, 10.69, 3.24], [11.05, 0.64, 3.08], [2.91, 4.05, 5.55], [6.36, 10.51, 1.3], [4.46, 7.72, 1.13], [4.1, 11.38, 10.91], [4.61, 2.04, 7.39]], "Ge": [[2.68, 7.88, 3.35], [4.73, 5.29, 3.47], [0.34, 3.78, 3.47], [7.59, 5.45, 2.46], [7.77, 8.11, 1.28], [5.5, 5.3, 11.3], [9.68, 4.98, 9.34], [3.49, 2.83, 10.3], [5.15, 10.41, 8.29]], "O": [[3.39, 8.19, 4.89], [9.85, 5.02, 11.16], [11.08, 4.0, 8.85], [0.48, 0.68, 4.67], [8.21, 9.77, 1.64], [7.89, 7.18, 2.73], [10.58, 7.75, 4.46], [2.37, 11.16, 11.62], [1.65, 6.52, 3.13], [5.25, 0.37, 7.49], [4.61, 5.49, 8.3], [6.05, 8.66, 1.06], [8.33, 7.65, 11.36], [9.13, 10.2, 9.71], [11.37, 2.61, 11.38], [2.82, 10.88, 3.98], [5.09, 10.18, 9.99], [7.33, 0.81, 5.76], [3.85, 9.5, 7.59], [11.12, 11.43, 11.36], [9.12, 0.77, 2.67], [7.19, 0.32, 0.23], [2.73, 2.35, 0.31], [4.81, 3.68, 11.29], [10.48, 10.41, 5.87], [1.12, 9.56, 5.92], [11.24, 5.03, 4.42], [1.77, 3.18, 4.29], [6.72, 9.95, 7.49], [6.83, 11.59, 2.8], [0.26, 4.68, 1.88], [6.01, 3.33, 7.36], [10.67, 7.4, 1.41], [8.33, 4.26, 8.55], [8.59, 2.62, 0.87], [2.44, 0.16, 6.41], [0.13, 1.74, 7.26], [4.66, 11.11, 1.05], [10.06, 6.65, 9.2], [4.36, 6.92, 2.81], [5.99, 2.33, 1.81], [6.92, 6.03, 6.94], [10.48, 10.4, 3.28], [6.46, 4.92, 3.67], [3.39, 1.33, 2.71], [1.34, 1.52, 9.73], [3.88, 4.26, 2.4], [4.32, 6.57, 11.4], [10.06, 1.28, 9.34], [3.54, 3.03, 8.49], [11.0, 2.51, 2.76], [6.55, 5.49, 9.92], [1.09, 9.03, 3.43], [5.12, 10.62, 5.15], [11.34, 8.71, 10.58], [4.06, 5.31, 5.05], [3.15, 8.88, 1.86], [2.4, 4.37, 10.12], [0.14, 10.76, 8.49], [3.76, 2.39, 5.71], [0.94, 0.35, 1.99], [1.99, 4.67, 6.99], [4.38, 1.31, 10.12], [7.89, 9.9, 4.76], [6.61, 5.54, 1.0], [9.21, 4.85, 2.35], [2.12, 6.75, 8.82]], "Sn": [[3.22, 9.91, 5.78], [10.21, 7.15, 11.14], [10.29, 3.68, 1.03], [1.05, 1.12, 0.12], [11.29, 6.43, 2.97], [2.53, 1.2, 4.57], [0.43, 11.45, 6.61], [2.85, 10.99, 2.0]], "W": [[6.76, 10.82, 5.85], [11.35, 9.35, 4.58], [7.49, 1.39, 1.6], [10.8, 10.33, 9.97], [2.82, 5.23, 8.54], [11.45, 2.21, 8.98], [6.53, 4.88, 8.12]]}}, "density": {"method": "The volume that VASP's r²SCAN+rVV10 gave after the learned potential's quench.", "known_error": "It was 4% from the measured density (root mean square) in 45 oxide glasses and dense films.", "g_per_cm3": 4.77}, "thermal_conductivity": {"method": "Calculated by the harmonic theory of Allen and Feldman, in r²SCAN+rVV10 without spin, by our plane-wave PAW DFT code. That relaxed the cell's atoms again at its volume, to 0.003 eV/Å, and found its force constants by perturbation theory, at 500 eV and Γ. They were interpolated to 4×4×4 wavevectors, with the long-ranged forces of the Born charges. A mode's diffusivity sums its couplings to the others by the heat flux, and we gave that sum's delta function a Gaussian's standard deviation of 1.1 meV, which is four spacings of the lower half of the modes. The modes have Bose–Einstein statistics, and the structure is frozen at every temperature. Anharmonicity, the long free paths of sound waves, any electrons' heat and a film's interfaces are left out.", "known_error": "It usually reads low, and it failed its check on films. For about 55 bulk oxide glasses at room temperature, it gave a median 0.8 of the measured value, and 0.65 to 1.1 for eight in ten. About a quarter of those were measured as diffusivities, which we multiplied by our own heat capacities. For 19 oxide and nitride films the median was 0.8 too, but that range was 0.5 to 1.6, and it predicted the changes between one laboratory's films no better than assuming none. In–Zn and In–Ga–Zn oxides read 0.45 to 0.75, and no oxide of Hf or Zr could be checked. Other temperatures are nearly unchecked, and the cold values can be much lower still, as Si₃N₄'s was at 100 K.", "at_300_k_w_per_m_k": 0.442, "along_x_y_and_z_at_300_k_w_per_m_k": [0.437, 0.476, 0.412], "by_temperature_w_per_m_k": {"100 K": 0.264, "150 K": 0.335, "200 K": 0.382, "250 K": 0.416, "300 K": 0.442, "400 K": 0.476, "500 K": 0.496, "600 K": 0.509}}, "dielectric_response": {"method": "Perturbation theory in r²SCAN+rVV10 by our DFT code, on a shifted 2×2×2 mesh, with the ions' part from the harmonic modes at Γ. One soft mode can dominate that part in a cell.", "known_error": "These weren't themselves checked against measurements. In 356 oxide cells both constants were a median 2% above those of a method in VASP, whose static constant erred by about 25% against measured oxides. That one was 1.6 to 1.8 times too high for five of nine films with much La or Zr, and only 0.4 to 0.6 of the four highest measured constants, those of Nb₂O₅, SrTa₂O₆, LaLuO₃ and a bismuth borate.", "electronic_dielectric_constant": 3.02, "static_dielectric_constant": 8.34, "mean_born_charges_e": {"Ga": 2.95, "Ge": 3.36, "O": -1.74, "Sn": 3.96, "W": 4.43}}, "run_times": ["r²SCAN+rVV10 relaxation, perturbation theory with a field and Allen–Feldman sums in our DFT code (99 atoms): 632 s on 16 vCPUs (AMD EPYC)."]}